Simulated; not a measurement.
{"formula": "MgWO4", "space_group": "P2/c", "property": "core-level shift in X-ray photoemission", "of": {"line": "W 4f", "reference": "tungsten, in space group 229"}, "method": {"name": "r²SCAN without spin–orbit coupling, with a core electron taken out of one atom in a supercell of 48 atoms, and the valence electrons relaxed (ΔSCF). Our own script subtracts the reference crystal's result", "program": "VASP 6.6.1, with our DFT code and pydefect 0.10.1 for a charged supercell's images", "known_error": "In our tests on 16 lines of oxides with a gap, 11 shifts were 0.4 to 1.5 eV above the measured ones, by 1.1 on average, and the others, which were Ti's and those of the narrow-gap Bi₂O₂Se, were up to 0.8 below them."}, "notes": ["The hole leaves the supercell charged. The screening part includes a correction of +0.63 eV for its periodic images, with the electrons' permittivity of 3.7 to 4.6 that our DFT code gives in r²SCAN.", "Counted from the valence band's top, as the known error's measurements of such crystals are too, a shift tells as much of that top as of the atom's charge. Counted from the Fermi level, as most spectra are, the line would lie higher by up to that top's real distance from the conduction band. The top is r²SCAN's, whose error differs between kinds of state, so a small shift between two crystals with unlike tops may be the functional's.", "A positive shift is a higher binding energy than the reference's. The initial-state part is from the level's depth in the ground state, and the screening part is positive where the hole is screened less well than in the reference. Satellites, vibrations and surfaces are left out.", "The level's depth is from the crystal's own cell, and the screening part from two runs of the supercell with the same settings, with the hole and without. There the hole's atom is a species of its own, and the others may have softer PAW files.", "The reference was calculated at its measured structure.", "The remaining notes are on the crystal's structure and ground state.", "In a wide-gap oxide of Ti, V, Nb, Ta, Mo or W, the gap in r²SCAN is typically 0 to 15% below the measured edge of absorption, by our tests."], "caution": "The crystal's structure or ground state is in some doubt; see the notes after the results.", "values": {"binding_energy_from_the_valence_band_top_eV": 32.92, "binding_energy_shift_eV": 1.52, "initial_state_part_eV": -0.14, "screening_part_eV": 1.66, "counted_from": "the valence band's top", "reference_counted_from": "the Fermi level"}, "structure": {"cell": {"a": 4.685, "b": 5.687, "c": 4.923, "beta": 90.5}, "sites": [["Mg", "2e", 0, 0.1712, 0.25], ["W", "2f", 0.5, 0.6827, 0.25], ["O", "4g", 0.243, 0.1229, 0.5995], ["O", "4g", 0.284, 0.3925, 0.0634]], "relaxed_in": "r²SCAN", "starting_structure": "a measured one from the Crystallography Open Database"}, "ground_state": {"method": "r²SCAN", "program": "our DFT code", "energy_above_hull_meV_per_atom": 0, "magnetic_order": "none"}, "notes_on_the_results": {"notes": ["The remaining notes are on the crystal's structure and ground state.", "Only estimates put some other structures of this formula higher, so one may still be lower. They rest partly on a stored DFT result in our DFT code's r²SCAN, and partly on a structure that a learned potential relaxed, and DFT didn't."]}, "run_times": {"this_property": ["Our DFT code, r²SCAN DFPT permittivity and Born charges with their ground state (12 atoms, 72 k-points, 288-point k-mesh for the field's response in a reduced basis): 76 s on 16 vCPUs (Intel Xeon).", "pydefect, image-charge correction: 2 s on 4 vCPUs (AMD EPYC).", "Its runs, timed or not, include those on its reference."]}}